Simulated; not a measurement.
{"formula": "Hf5MnSb2", "space_group": "I4/mcm", "property": "plasma frequency and Fermi velocity", "method": {"name": "r²SCAN", "program": "The DFT code and BoltzTraP2 26.3.1", "known_error": "In our tests on 28 metals, its plasma frequencies missed the measured ones by 13% in the median and were mostly too high, most of all in the magnets Fe and FeSn, at 1.7 and 2.6 times the measured."}, "notes": ["BoltzTraP2 interpolated the bands from 210 irreducible k-points. The sums over the Fermi surface are at 300 K, without spin–orbit coupling. The plasma frequency is Drude's, unscreened. All electrons are taken to have one mean free path λ, which isn't calculated. Correlations that make electrons heavier are left out.", "These are the figures of the magnetic order that is given, and can change much with that order.", "The remaining notes are on the crystal's structure and ground state.", "r²SCAN can give a metal moments that are too large, or that the real one lacks, and can choose the wrong order."], "caution": "The crystal's structure or ground state is in some doubt; see the notes after the results.", "values": {"plasma_frequency_eV": 2.96, "rms_fermi_velocity_1e5_m_per_s": 3.05, "resistivity_times_mean_free_path_1e-16_ohm_m2": 19.3, "lowest_plasma_frequency_eV": 2.25, "highest_plasma_frequency_eV": 4.02, "resistivity_times_mean_free_path_along_best_axis_1e-16_ohm_m2": 11.6, "resistivity_times_mean_free_path_along_worst_axis_1e-16_ohm_m2": 29.0, "spin_polarisation_of_current_percent": -40}, "structure": {"cell": {"a": 10.957, "c": 5.512}, "sites": [["Hf", "4b", 0, 0.5, 0.25], ["Hf", "16k", 0.0733, 0.2054, 0], ["Mn", "4a", 0, 0, 0.25], ["Sb", "8h", 0.1634, 0.6634, 0]], "relaxed_in": "r²SCAN", "starting_structure": "a calculated one from the Materials Project"}, "ground_state": {"method": "r²SCAN", "program": "dft", "energy_above_hull_meV_per_atom": 5, "magnetic_order": "ferromagnetic", "kind_of_order_is_decided_in_this_method": false}, "notes_on_the_results": {"notes": ["The plasma frequency is 2.25 eV in the ab plane and 4.02 along c, with a root mean square of 2.96.", "The resistivity times λ is 29.0 × 10⁻¹⁶ Ω m² in the ab plane and 11.6 along c, with a harmonic mean of 19.3.", "The mean plasma frequency is 1.62 eV for the majority spin and 2.48 eV for the minority spin, which add in squares. In these sums the two spins have 0.48 and 0.26 states per eV and atom, with root-mean-square velocities of 2.08 and 4.29 × 10⁵ m/s. With one relaxation time, the current's spin polarisation is 40%, in favour of the minority spin.", "The remaining notes are on the crystal's structure and ground state.", "The magnetic order is undecided, since the lowest states are too close to rank with confidence."]}, "run_times": {"this_property": ["r²SCAN single point with band energies, 5 runs (16 atoms, 320 k-points, spin-polarised): from 37 s (bands at 42 k-points) to 3.4 min (bands at 320 k-points) on 16 vCPUs, summing to 9.1 min.", "BoltzTraP2, band interpolation and Boltzmann transport, 3 runs (16 atoms, 16 bands): from 3 s (42 irreducible k-points) to 4 s (210 irreducible k-points) on 4 vCPUs (AMD EPYC), summing to 11 s.", "Together these used 2.4 vCPU-hours."]}}